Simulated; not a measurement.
{"formula": "CaScAgSn", "space_group": "F-43m", "property": "relaxed structure and formation energy", "method": {"name": "r²SCAN", "program": "dft", "known_error": "On alloys and other crystals with few anions or none in our tests, it missed measured formation enthalpies by 0.05 eV per atom and volumes by 1.5% on average. Its competing phases and elements may have used any of our builds. Put on one zero, their energies agreed within 0.13 meV per atom in nine of ten, but about one magnetic run in fifty ended in another state."}, "notes": ["A learned potential took the relaxation's first steps, and DFT finished it. No distortion of lower symmetry was looked for, except any that an order of spins or orbitals brings, so the crystal may be unstable against one.", "The values with spin–orbit coupling rest on a further run, with no atom moved. All the others leave it out.", "The hull is built from a list of measured and predicted phases of these elements, in the same method. Most of those were relaxed by a learned potential and then loosely by DFT, which in a few left the potential's cell as it was.", "In our tests the cohesive energies of 22 transition metals missed by 0.4 eV per atom on average, and a compound carries its elements' errors in proportion.", "The states at the Fermi level are averaged over about 0.1 eV.", "Our list of phases has no other structure of this formula, so none was compared.", "r²SCAN puts grey tin, the reference for Sn, about 0.1 eV per atom too far below white tin, the metal (against the real difference in Mehl et al., arXiv:2010.07168). So a metal's formation energy can be about 0.1 eV too high for each Sn atom, as our fit to measured intermetallics also finds, with a wide scatter. That changes its energy above the hull only where elemental Sn is a competing phase."], "values": {"formation_energy_eV_per_atom": -0.492, "energy_above_hull_meV_per_atom": 104, "cohesive_energy_eV_per_atom": 3.55, "band_gap_eV": 0.0, "states_at_fermi_level_per_eV_per_atom": 0.53, "unenhanced_sommerfeld_coefficient_mJ_per_K2_per_mol_of_atoms": 1.24, "density_g_per_cm3": 5.5, "volume_Å3_per_atom": 23.5, "magnetic_order": "none", "formation_energy_with_spin_orbit_eV_per_atom": -0.493, "band_gap_with_spin_orbit_eV": 0.0, "states_at_fermi_level_with_spin_orbit_per_eV_per_atom": 0.53, "dimensions_of_bonding": 3, "is_polar": false, "nearest_neighbours_Å": {"Ca–Ag": 3.13, "Ca–Sn": 3.13, "Sc–Ag": 3.13}, "neighbours": {"Ca": "4 Ag at 3.13 Å, 4 Sn at 3.13 Å and 6 Sc at 3.61 Å", "Sc": "4 Ag at 3.13 Å, 4 Sn at 3.13 Å and 6 Ca at 3.61 Å", "Ag": "4 Ca at 3.13 Å, 4 Sc at 3.13 Å and 6 Sn at 3.61 Å", "Sn": "4 Ca at 3.13 Å, 4 Sc at 3.13 Å and 6 Ag at 3.61 Å"}, "lowest_mixture_of_other_formulas": [{"formula": "Ca4ScSn3", "space_group": "I4/mcm", "share_of_atoms": 0.429, "formation_energy_eV_per_atom": -0.779, "structure_is_by_analogy": true}, {"formula": "ScAg2", "space_group": "I4/mmm", "share_of_atoms": 0.321, "formation_energy_eV_per_atom": -0.292, "structure_is_from": "the Materials Project"}, {"formula": "Sc5Sn3", "space_group": "P6_3/mcm", "share_of_atoms": 0.143, "formation_energy_eV_per_atom": -0.753, "structure_is_from": "the Materials Project"}, {"formula": "CaAgSn", "space_group": "P-6m2", "share_of_atoms": 0.107, "formation_energy_eV_per_atom": -0.564, "structure_is_by_analogy": true}], "energy_above_that_mixture_meV_per_atom": 104}, "structure": {"cell": {"a": 7.218}, "sites": [["Ca", "4a", 0, 0, 0], ["Sc", "4b", 0.5, 0.5, 0.5], ["Ag", "4c", 0.25, 0.25, 0.25], ["Sn", "4d", 0.75, 0.75, 0.75]], "relaxed_in": "r²SCAN", "before_relaxation": {"source": "a calculated one from the Alexandria database", "space_group": "F-43m", "cell": {"a": 7.243}, "sites": [["Ca", "4a", 0, 0, 0], ["Sc", "4b", 0.5, 0.5, 0.5], ["Ag", "4c", 0.25, 0.25, 0.25], ["Sn", "4d", 0.75, 0.75, 0.75]]}}, "notes_on_the_results": {"notes": ["The formation energy is relative to fcc Ca, hcp Sc (ferromagnetic in r²SCAN, unlike the real metal; the moments lower that metal by about 40 meV per Sc atom), fcc Ag and grey Sn.", "No lower state came from starting with parallel or opposed spins."]}, "run_times": {"relaxation_and_ground_state": ["The learned potential PET-MAD, first guess at the structure, which DFT may not use (4 atoms): 13 s on 4 vCPUs (AMD EPYC).", "r²SCAN single point, 9 runs: from 2 s (4 atoms, 432 k-points, light settings) to 21 s (8 atoms, 256 k-points, spin-polarised, light settings) on 4 vCPUs (AMD EPYC), summing to 58 s.", "r²SCAN relaxation, 2 runs (4 atoms, 4 steps): 4 s (432 k-points) and 18 s (13×13×13 k-mesh) on 4 vCPUs (AMD EPYC).", "r²SCAN single point with band energies (4 atoms, 8×8×8 k-mesh, bands at 96 k-points): 7 s on 4 vCPUs (AMD EPYC).", "r²SCAN single point with density of states (4 atoms, 11×11×11 k-mesh): 6 s on 4 vCPUs (AMD EPYC).", "r²SCAN+SOC single point with density of states (4 atoms, 11×11×11 k-mesh): 11 s on 16 vCPUs (AMD EPYC).", "Together these used 10 vCPU-minutes."]}}